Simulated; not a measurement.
{"material": "amorphous SiO₂/largely crystalline HfO₂ with an oxide layer of 75% La and 25% Li", "family": "dipole layers between amorphous silica and largely crystalline hafnia", "design": {"dopant": "La", "codopant": "Li", "share": 25}, "added_cations_1e14_per_cm2": {"La": 5.44, "Li": 1.81}, "method": "Learned potentials made this structure. NEP89 quenched the two films, and PET-MAD relaxed them, and then, with every mass set to 25 u, melted the middle of the stack at 5000 K, held it at 3200 K for 4.5 ps, cooled it to 1400 K in 9 ps and then to 100 K, and relaxed it. r²SCAN at 500 eV (PAW, Γ point, dipole correction) then relaxed it for up to 12 steps, towards 0.12 eV/Å. Atoms tagged 0 stayed where the potentials put them, and those tagged 2 moved as one body. The undoped stacks' and crystalline oxides' values were calculated beforehand in the DFT code, with the same PAW files. A threshold shift is the vacuum step of a blank, which is the same stack with a layer of HfO₂, less this stack's.", "check_against_measurements": "This method missed its check: for six elements, differences between mean shifts were 0.32 V off, where 0.25 was allowed and predicting no change gives 0.44. That supports a large change's direction, and not its size. The other quantities are unchecked. No measured shift was compared for Li.", "limits": "There is no silicon channel, gate metal or fixed charge, and the layer was put at the interface by hand. The potentials have no explicit long-range electrostatics. PET-MAD's energies favour large dipoles more than r²SCAN's do, so it probably exaggerates differences between layers. The slab's free faces can set its gap. The melt's height is fixed by an assumed volume for each oxide, which the added thickness mostly repeats.", "note": "This is one small glass. Its step scatters from glass to glass by 0.6 to 1.2 V, depending on the layer, so only the mean of many is a prediction. A state's shares are as the DFT code divides it among the atoms, and another division would give other shares.", "zero_of_the_shifts": "The blank only adds HfO₂ to HfO₂, which should shift nothing, yet its vacuum step lies 0.26 ± 0.05 V from that of the stack with no layer, for an unknown cause. So the zero of these shifts is unsure by about that much, and those from the blank were mostly more negative than the measured ones.", "threshold_shift_of_all_cells_V": {"mean": -0.738, "standard_error": 0.068, "cells": 127, "mean_from_the_stack_with_no_layer": -0.471}, "r2SCAN": {"vacuum_step_hafnia_less_silica_eV": 0.035, "slab_gap_eV": 3.766, "highest_filled_state_shares": {"O": 0.96, "Si": 0.0, "Hf": 0.04, "Li": 0.0, "La": 0.0}, "lowest_empty_state_shares": {"O": 0.44, "Si": 0.17, "Hf": 0.01, "Li": 0.0, "La": 0.37}, "threshold_shift_V": -1.325, "largest_force_left_eV_per_angstrom": 0.111, "dopants": {"La": {"effective_coordination_number": 5.14, "oxygen_bond_angstrom": 2.44, "share_of_its_oxygens_on_Si": 0.55, "share_of_its_oxygens_on_Hf": 0.55}, "Li": {"effective_coordination_number": 2.93, "oxygen_bond_angstrom": 1.906, "share_of_its_oxygens_on_Si": 0.83, "share_of_its_oxygens_on_Hf": 0.33}}, "Si_O_Si_bridges": 37, "oxygens_on_one_Si": 21, "O_O_bonds": 0}, "structure_from_the_learned_potentials": {"cell_angstrom": [10.5, 10.5, 29.0], "elements": "O Si O Si O O O Si Si Si Si O O O O O O O Si O O O O O O O O Si Si O O O Si Si Si Si O O O O O Si O Si Si O O Si O O O Si Si Si O O Si O O O O O O O O O O Si Si O O Si O O O Hf Hf O O O O Hf Hf O O Hf O O O Hf Hf O Hf O O O O O O Hf Hf Hf O Hf Hf O O O O O O O O O Hf Hf Hf O O O O Hf Hf O O O Hf O O Hf O Hf Hf O Hf O O O O Hf O O O O O Li O O La O La O La O O O O La La La Li O", "tags": "000111001000100001110011001000101100001100001110000111111100111110111110122111221122221221111121112222111211111111122221222222111121212122122222111111111111111111", "positions_angstrom": [[5.39, 8.342, 5.801], [2.246, 3.444, 5.885], [2.34, 6.485, 7.869], [3.442, 9.327, 10.709], [9.07, 5.217, 10.457], [5.43, 5.818, 12.951], [1.194, 2.421, 5.167], [0.856, 8.887, 6.383], [8.928, 3.928, 9.425], [4.861, 2.137, 6.499], [2.404, 6.354, 6.24], [0.125, 1.775, 7.492], [9.68, 9.81, 10.427], [1.341, 10.381, 5.946], [5.27, 7.155, 8.117], [6.27, 3.005, 6.511], [5.158, 4.375, 8.36], [4.252, 2.863, 10.4], [3.57, 1.742, 9.444], [3.239, 4.326, 12.976], [3.773, 2.955, 5.592], [7.704, 4.504, 8.395], [8.52, 2.097, 12.874], [4.146, 5.484, 10.722], [3.962, 6.274, 5.871], [1.108, 8.76, 7.981], [2.688, 8.188, 9.858], [6.443, 4.4, 7.364], [5.823, 9.786, 6.415], [7.312, 9.922, 5.826], [7.171, 0.068, 10.297], [1.628, 7.661, 5.645], [5.857, 3.421, 18.672], [6.239, 5.038, 14.221], [0.986, 2.712, 8.472], [5.941, 8.342, 8.972], [6.418, 5.698, 6.372], [5.719, 9.681, 8.043], [3.706, 0.211, 9.903], [1.512, 2.462, 12.747], [4.353, 1.982, 8.051], [0.433, 1.247, 5.989], [5.031, 0.62, 5.941], [8.786, 10.09, 6.378], [8.848, 1.649, 14.384], [5.19, 8.752, 10.493], [6.014, 1.909, 18.228], [1.553, 7.498, 8.882], [9.752, 8.802, 6.115], [9.444, 0.815, 5.527], [1.853, 4.984, 5.55], [1.614, 4.045, 12.856], [10.473, 5.888, 11.045], [3.901, 5.701, 12.351], [7.703, 0.73, 15.095], [3.048, 6.946, 12.819], [6.331, 9.9, 11.528], [5.869, 3.492, 14.206], [0.121, 3.906, 9.12], [8.699, 10.322, 7.994], [7.529, 8.235, 9.358], [6.462, 4.333, 10.782], [7.784, 5.441, 13.703], [0.46, 6.817, 9.815], [1.906, 1.922, 9.554], [2.088, 3.343, 7.484], [1.08, 4.81, 11.489], [8.402, 9.784, 9.507], [5.049, 4.272, 10.033], [8.733, 2.532, 10.146], [5.521, 0.468, 12.35], [5.295, 6.881, 6.515], [10.463, 7.158, 18.024], [7.821, 0.498, 23.829], [7.493, 9.248, 22.015], [9.038, 3.876, 17.226], [9.208, 8.015, 16.766], [5.792, 5.888, 15.494], [10.262, 0.503, 23.778], [4.965, 9.255, 21.819], [1.138, 3.914, 20.173], [2.235, 3.412, 18.576], [1.131, 3.998, 22.304], [2.57, 3.997, 23.831], [5.012, 7.503, 23.777], [8.967, 5.748, 23.404], [2.631, 1.757, 17.483], [7.821, 3.998, 23.833], [2.244, 2.248, 22.016], [7.266, 5.901, 19.188], [4.084, 6.022, 19.681], [2.36, 5.554, 18.712], [7.098, 0.632, 17.035], [8.649, 1.929, 17.964], [2.571, 0.497, 23.83], [6.713, 0.212, 20.188], [7.118, 8.795, 12.36], [4.266, 3.863, 18.772], [7.493, 2.25, 22.017], [3.716, 5.748, 23.405], [3.717, 9.247, 23.404], [6.381, 4.0, 22.305], [9.121, 5.595, 16.164], [5.915, 7.558, 16.534], [0.436, 5.907, 19.475], [2.243, 9.248, 22.016], [3.652, 7.915, 19.765], [0.536, 3.523, 17.505], [3.75, 10.316, 19.068], [5.32, 6.333, 18.225], [0.894, 0.324, 20.063], [9.098, 5.034, 19.087], [5.251, 0.892, 15.92], [1.09, 7.609, 20.259], [5.387, 9.301, 19.7], [1.13, 0.498, 22.305], [8.967, 2.249, 23.406], [10.262, 4.004, 23.774], [10.216, 2.256, 21.82], [6.362, 7.472, 20.231], [7.822, 7.498, 23.83], [1.131, 7.499, 22.302], [8.966, 9.248, 23.405], [2.571, 7.497, 23.828], [10.215, 9.258, 21.818], [10.215, 5.757, 21.819], [1.982, 9.283, 19.374], [2.691, 0.29, 15.151], [6.343, 4.166, 20.104], [9.756, 5.97, 14.35], [2.243, 5.747, 22.016], [3.79, 10.454, 16.913], [6.381, 7.498, 22.304], [7.476, 8.245, 15.509], [6.38, 0.498, 22.304], [9.218, 2.825, 15.456], [7.494, 5.748, 22.018], [10.262, 7.504, 23.775], [7.646, 7.25, 17.821], [3.716, 2.248, 23.406], [4.966, 2.254, 21.822], [5.011, 4.003, 23.777], [5.012, 0.5, 23.776], [4.965, 5.757, 21.82], [10.194, 0.701, 14.223], [7.501, 9.463, 14.156], [9.82, 6.672, 12.298], [5.926, 9.519, 17.71], [2.374, 8.558, 14.311], [6.96, 4.281, 17.752], [10.325, 1.219, 11.699], [0.784, 4.758, 14.055], [0.637, 1.056, 16.427], [1.757, 9.588, 17.439], [8.913, 9.916, 17.419], [2.929, 9.615, 12.176], [4.154, 8.538, 15.987], [9.065, 0.907, 19.973], [7.358, 6.494, 11.623], [4.376, 1.745, 13.912], [7.372, 2.727, 11.511], [10.436, 7.721, 15.028]]}, "structure_after_r2SCAN": {"cell_angstrom": [10.5, 10.5, 29.0], "elements": "O Si O Si O O O Si Si Si Si O O O O O O O Si O O O O O O O O Si Si O O O Si Si Si Si O O O O O Si O Si Si O O Si O O O Si Si Si O O Si O O O O O O O O O O Si Si O O Si O O O Hf Hf O O O O Hf Hf O O Hf O O O Hf Hf O Hf O O O O O O Hf Hf Hf O Hf Hf O O O O O O O O O Hf Hf Hf O O O O Hf Hf O O O Hf O O Hf O Hf Hf O Hf O O O O Hf O O O O O Li O O La O La O La O O O O La La La Li O", "tags": "000111001000100001110011001000101100001100001110000111111100111110111110122111221122221221111121112222111211111111122221222222111121212122122222111111111111111111", "positions_angstrom": [[5.39, 8.342, 5.801], [2.246, 3.444, 5.885], [2.34, 6.485, 7.869], [3.445, 9.302, 10.697], [9.053, 5.197, 10.424], [5.366, 5.726, 12.864], [1.194, 2.421, 5.167], [0.856, 8.887, 6.383], [8.922, 3.906, 9.409], [4.861, 2.137, 6.499], [2.404, 6.354, 6.24], [0.125, 1.775, 7.492], [9.702, 9.679, 10.372], [1.341, 10.381, 5.946], [5.27, 7.155, 8.117], [6.27, 3.005, 6.511], [5.158, 4.375, 8.36], [4.252, 2.81, 10.394], [3.565, 1.704, 9.431], [3.186, 4.256, 12.917], [3.773, 2.955, 5.592], [7.704, 4.504, 8.395], [8.393, 1.829, 12.735], [4.084, 5.423, 10.648], [3.962, 6.274, 5.871], [1.108, 8.76, 7.981], [2.701, 8.166, 9.843], [6.443, 4.4, 7.364], [5.823, 9.786, 6.415], [7.312, 9.922, 5.826], [7.2, 0.015, 10.259], [1.628, 7.661, 5.645], [5.748, 3.149, 18.483], [6.16, 4.82, 14.06], [0.986, 2.712, 8.472], [5.941, 8.342, 8.972], [6.418, 5.698, 6.372], [5.719, 9.681, 8.043], [3.691, 0.162, 9.846], [1.512, 2.356, 12.655], [4.353, 1.982, 8.051], [0.433, 1.247, 5.989], [5.031, 0.62, 5.941], [8.786, 10.09, 6.378], [8.745, 1.412, 14.246], [5.198, 8.727, 10.471], [5.848, 1.633, 18.037], [1.553, 7.498, 8.882], [9.752, 8.802, 6.115], [9.444, 0.815, 5.527], [1.853, 4.984, 5.55], [1.576, 3.943, 12.789], [10.457, 5.849, 11.017], [3.836, 5.622, 12.272], [7.671, 0.444, 14.984], [2.966, 6.863, 12.696], [6.341, 9.857, 11.478], [5.795, 3.282, 13.939], [0.121, 3.906, 9.12], [8.699, 10.322, 7.994], [7.534, 8.194, 9.308], [6.444, 4.297, 10.743], [7.713, 5.236, 13.577], [0.464, 6.794, 9.804], [1.906, 1.895, 9.527], [2.088, 3.343, 7.484], [1.041, 4.741, 11.446], [8.411, 9.71, 9.477], [5.027, 4.228, 10.014], [8.72, 2.498, 10.095], [5.48, 0.424, 12.221], [5.295, 6.881, 6.515], [10.336, 6.911, 17.889], [7.777, 0.212, 23.601], [7.449, 8.962, 21.788], [8.916, 3.6, 17.071], [9.078, 7.759, 16.649], [5.692, 5.581, 15.378], [10.218, 0.217, 23.55], [4.92, 8.968, 21.592], [1.087, 3.634, 19.961], [2.137, 3.164, 18.352], [1.086, 3.712, 22.077], [2.526, 3.711, 23.603], [4.967, 7.216, 23.55], [8.923, 5.462, 23.177], [2.569, 1.499, 17.296], [7.777, 3.712, 23.605], [2.2, 1.962, 21.789], [7.17, 5.62, 19.019], [3.949, 5.723, 19.489], [2.242, 5.293, 18.457], [6.989, 0.374, 16.891], [8.514, 1.66, 17.788], [2.527, 0.211, 23.603], [6.644, -0.085, 19.947], [7.113, 8.737, 12.294], [4.167, 3.612, 18.595], [7.449, 1.963, 21.79], [3.671, 5.461, 23.178], [3.672, 8.96, 23.176], [6.336, 3.713, 22.078], [9.019, 5.344, 16.048], [5.804, 7.279, 16.366], [0.342, 5.626, 19.289], [2.199, 8.962, 21.788], [3.581, 7.624, 19.588], [0.422, 3.201, 17.311], [3.669, 10.015, 18.859], [5.205, 6.07, 18.064], [0.851, 0.029, 19.818], [9.004, 4.758, 18.903], [5.17, 0.648, 15.713], [1.04, 7.314, 20.046], [5.316, 9.0, 19.492], [1.086, 0.212, 22.077], [8.923, 1.962, 23.178], [10.218, 3.717, 23.547], [10.172, 1.969, 21.593], [6.342, 7.228, 20.017], [7.778, 7.212, 23.602], [1.087, 7.212, 22.075], [8.922, 8.962, 23.177], [2.527, 7.21, 23.601], [10.171, 8.971, 21.591], [10.17, 5.471, 21.591], [1.922, 8.976, 19.153], [2.584, 0.087, 15.008], [6.267, 3.865, 19.903], [9.669, 5.752, 14.269], [2.199, 5.461, 21.788], [3.723, 10.232, 16.743], [6.336, 7.212, 22.077], [7.376, 7.945, 15.331], [6.336, 0.211, 22.076], [9.074, 2.624, 15.272], [7.449, 5.461, 21.791], [10.218, 7.217, 23.548], [7.52, 6.959, 17.639], [3.672, 1.961, 23.179], [4.922, 1.968, 21.594], [4.967, 3.716, 23.55], [4.968, 0.214, 23.549], [4.92, 5.471, 21.593], [10.13, 0.519, 14.065], [7.464, 9.251, 14.086], [9.787, 6.604, 12.277], [5.834, 9.24, 17.502], [2.225, 8.372, 14.262], [6.844, 4.003, 17.56], [10.292, 1.11, 11.63], [0.733, 4.583, 14.012], [0.537, 0.799, 16.306], [1.672, 9.31, 17.22], [8.811, 9.648, 17.346], [2.926, 9.591, 12.154], [4.048, 8.291, 15.812], [9.008, 0.502, 19.753], [7.324, 6.441, 11.598], [4.213, 1.58, 13.762], [7.28, 2.62, 11.44], [10.325, 7.506, 14.95]]}, "run_times": ["melt and quench of 2 cells with the learned potential PET-MAD, 64 runs (162 atoms): 2,010 to 5,324 s each on 4 vCPUs (AMD EPYC, Intel Xeon).", "r²SCAN relaxation, 127 runs (162 atoms): 122 to 1,111 s each on 16 vCPUs (AMD EPYC, Intel Xeon).", "HSE06 single point, 4 runs (162 atoms): 418 to 564 s each on 16 vCPUs (AMD EPYC)."]}